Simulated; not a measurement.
{"formula": "InP", "space_group": "P6_3mc", "property": "point defect", "of": {"defect": "V on In's site"}, "method": {"name": "r²SCAN+rVV10 supercell at one k-point, searched from several starting structures in PBEsol, corrected for its size, and set against HSE06's band edges", "program": "VASP 6.6.1, with our DFT code for the band edges and the permittivity, and pydefect 0.10.1 for the correction", "known_error": "Twenty-nine levels of Ti to Cu, nearly all in tetrahedral semiconductors, were 0.2 eV from measured ones on average, but both in gaps of over 3.5 eV were 0.8 too high; formation energies were 0.5 eV off for Schottky and Frenkel pairs, nearly all in halides, and a like calculation of neutral oxygen vacancies was 0.8 eV off."}, "notes": ["Charges from +2 to −4 were calculated, in a supercell of 48 atoms whose images lie 10.8 Å apart. There, at one mean-value k-point, away from Γ, VASP relaxed 34 defect structures with PBEsol, and then, with r²SCAN+rVV10, the best at each charge that the defect held. A relaxation stops, often at its first step in the second functional, once it is predicted to gain under 4 meV more in the first or 8 meV in the second, and that gain is counted. One that runs out of steps may have up to 50 meV left. The size correction (after Kumagai and Oba) uses a static permittivity of 11.8 to 12.5 by axis.", "Where V has a partly filled d or f shell, its levels are less sure, since r²SCAN misplaces such a shell.", "The remaining notes are on the crystal's structure and ground state.", "The gap in r²SCAN+rVV10 is typically 20 to 30% too narrow, by our tests."], "caution": "Some of these results are doubtful; see the notes after them.", "structure": {"cell": {"a": 4.155, "c": 6.82}, "sites": [["In", "2b", "1/3", "2/3", 0], ["P", "2b", "1/3", "2/3", 0.3745]], "relaxed_in": "r²SCAN+rVV10", "starting_structure": "a calculated one from the Open Quantum Materials Database"}, "values": {"host_band_gap_eV": 1.48, "stable_charges": [1, 0], "transition_levels": [{"charges": "+1/0", "above_valence_band_eV": 0.07, "below_conduction_band_eV": 1.41}], "formation_energy_with_fermi_level_at_valence_band_top_eV": {"+2": 1.73, "+1": 1.49, "0": 1.56, "-1": 3.05, "-2": 5.36}, "formation_energy_with_fermi_level_in_mid_gap_eV": 1.56, "growth_for_these_energies": {"favours_the_defect": "most", "chemical_potentials_from_elements_at_0_K_eV": {"V": -1.66, "In": -0.49}, "in_equilibrium_with": ["solid VP from the Materials Project"]}, "unpaired_electrons": {"+1": 1, "0": 2}}, "measured": ["Measured on InP (phase not stated): defect level above the valence band 0.21 eV (for V, 4 K, donor, isolated substitutional, DLTS and photoionization).", "Measured on InP (F-43m): defect level above the valence band 0.2 eV (for V, donor (0/+), substitutional on cation site).", "Measured on InP (F-43m): defect level above the valence band 0.21 eV (for V, donor, V4+/V3+, p-type, DLTS).", "Measured on InP (phase not stated): defect level above the valence band 0.21 eV (for V, 4 K, donor, substitutional, DLTS)."], "ground_state": {"method": "r²SCAN+rVV10", "program": "our DFT code", "energy_above_hull_meV_per_atom": 0, "magnetic_order": "none"}, "notes_on_the_results": {"notes": ["Aligned by the mean electrostatic potential, HSE06's valence-band top lies 0.22 eV below r²SCAN+rVV10's, and its conduction-band bottom 0.12 eV above r²SCAN+rVV10's, whose gap is 1.13 eV with the supercell's settings. Unless it is said below, a deep level stays put while those edges move, so its depth changes by that edge's shift.", "No negative state was found to be stable in the gap (though the crossing (0/−1) lies only 0.02 eV inside the conduction band).", "At a charge of +1, with one unpaired electron and 81% of the atoms' spin on one V, it has 4 P at 2.35 Å, where In had 4 P at 2.55 Å. At a charge of 0, with two unpaired electrons and 87% of the atoms' spin on one V, it has 4 P at 2.40 Å, where In had 4 P at 2.55 Å.", "With the Fermi level at the valence-band top, the formation energy is 8.11 eV at a charge of −3 and 11.90 eV at −4. By these runs those charges are never stable, and in a larger cell the defect may not keep them.", "At a charge of +2, where it isn't stable, the last carriers may be the band's own, which only so small a cell holds near the defect. The level (+1/0) lies inside r²SCAN's own valence band, and would leave the gap if it moved with that edge to HSE06's. The level (+1/0) lies so near the valence-band top that the charge +1 may not be stable. Only the nearest neighbours are listed, so longer bonds may be left out.", "Another form of this crystal is 5 meV per atom lower, so this one may be unstable to a distortion that this supercell can't hold."]}, "run_times": {"this_property": ["Our DFT code, r²SCAN single point, 2 runs (4 atoms): 5 s (144 k-points) and 6 s (486 k-points) on 4 vCPUs (AMD EPYC).", "Our DFT code, r²SCAN single point with band energies, 3 runs (4 atoms): from 6 s (245 k-points, bands at 4 k-points) to 9 s (144 k-points, bands at 3 k-points) on 4 vCPUs, summing to 23 s.", "Our DFT code, HSE06 single point (4 atoms, 196 k-points): 13 s on 16 vCPUs (AMD EPYC).", "Our DFT code, r²SCAN DFPT Γ-point phonons, permittivity and Born charges with their ground state (4 atoms, 320 k-points, 847-point k-mesh for the density and further k-points of its own for the field's response): 73 s on 4 vCPUs (AMD EPYC).", "pydefect, finite-size charge corrections, 35 runs: 2 to 3 s each on 4 vCPUs (AMD EPYC), summing to 78 s.", "Its runs, timed or not, include those on the perfect crystal, and any on an element, but not those behind its hull of competing phases."]}}